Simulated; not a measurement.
{"formula": "HfTaN", "space_group": "C2/m", "property": "plasma frequency and Fermi velocity", "method": {"name": "r²SCAN", "program": "The DFT code and BoltzTraP2 26.3.1", "known_error": "In our tests on 28 metals, its plasma frequencies missed the measured ones by 13% in the median and were mostly too high, most of all in the magnets Fe and FeSn, at 1.7 and 2.6 times the measured."}, "notes": ["BoltzTraP2 interpolated the bands from 770 irreducible k-points. The sums over the Fermi surface are at 300 K, without spin–orbit coupling. The plasma frequency is Drude's, unscreened. All electrons are taken to have one mean free path λ, which isn't calculated. Correlations that make electrons heavier are left out."], "caution": "The crystal's structure or ground state is in some doubt; see the notes after the results.", "structure": {"cell": {"a": 11.385, "b": 3.132, "c": 5.452, "beta": 118.33}, "sites": [["Hf", "4i", 0.1214, 0, 0.4534], ["Ta", "4i", 0.3763, 0, 0.0412], ["N", "4i", 0.2496, 0, 0.2441]], "relaxed_in": "r²SCAN", "starting_structure": "a calculated one from the Alexandria database"}, "values": {"plasma_frequency_eV": 3.52, "rms_fermi_velocity_1e5_m_per_s": 6.05, "resistivity_times_mean_free_path_1e-16_ohm_m2": 26.2, "lowest_plasma_frequency_eV": 2.91, "highest_plasma_frequency_eV": 4.19, "resistivity_times_mean_free_path_along_best_axis_1e-16_ohm_m2": 20.0, "resistivity_times_mean_free_path_along_worst_axis_1e-16_ohm_m2": 35.4}, "ground_state": {"method": "r²SCAN", "program": "dft", "energy_above_hull_meV_per_atom": 76, "magnetic_order": "none"}, "notes_on_the_results": {"notes": ["The plasma frequency is 4.19 eV at 6° from a, 3.33 at 6° from the normal to the ab plane and 2.91 along b, with a root mean square of 3.52. On their own k-mesh, these sums have 0.18 states per eV and atom at the Fermi level.", "The resistivity times λ is 20.0 × 10⁻¹⁶ Ω m² at 6° from a, 27.5 at 6° from the normal to the ab plane and 35.4 along b, with a harmonic mean of 26.2.", "The remaining notes are on the crystal's structure and ground state.", "Another structure of this formula, one from Alexandria in space group P4/nmm, lies 28 meV per atom below the crystal."]}, "run_times": {"this_property": ["r²SCAN single point with band energies (6 atoms, 512 k-points, bands at 263 k-points): 20 s on 4 vCPUs (AMD EPYC).", "r²SCAN single point with band energies, 2 runs (6 atoms, 512 k-points): 9 s (bands at 770 k-points) and 12 s (bands at 320 k-points) on 16 vCPUs (AMD EPYC).", "BoltzTraP2, band interpolation and Boltzmann transport, 2 runs (6 atoms, 4 bands): 7 s (263 irreducible k-points) and 11 s (770 irreducible k-points) on 4 vCPUs (AMD EPYC).", "Together these used 8.1 vCPU-minutes."]}}